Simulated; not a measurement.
{"formula": "NiPdSi2", "space_group": "P2_1/m", "property": "a calculation that gave no result", "of": {"calculation": "a search for hops in a learned potential", "settings": {"ion": "Si", "by": "vacancy"}}, "method": {"name": "a search for hops in a learned potential, for the crystal as relaxed in r²SCAN", "program": "UPET 0.3.1, and the DFT code"}, "caution": "The crystal's structure or ground state is in some doubt; see the notes after the results.", "structure": {"cell": {"a": 5.359, "b": 3.41, "c": 5.86, "beta": 90.45}, "sites": [["Ni", "2e", 0.0071, 0.25, 0.3098], ["Pd", "2e", 0.5031, 0.25, 0.1958], ["Si", "2e", 0.1587, 0.25, 0.9208], ["Si", "2e", 0.704, 0.25, 0.578]], "relaxed_in": "r²SCAN", "starting_structure": "an ordered model of a disordered alloy, made by putting other elements into a structure from the Materials Project or the Crystallography Open Database and relaxing it with the learned potential PET-OMat"}, "ground_state": {"method": "r²SCAN", "program": "dft", "energy_above_hull_meV_per_atom": 38, "magnetic_order": "none"}, "notes_on_the_results": {"notes": ["No barrier is given for Si by vacancies, since the lowest path that was found between Si's own sites needs a hop of 2.59 Å, while Ni's lie 2.27 Å from them, so that a cycle of jumps through those, which isn't tried, may be lower. So DFT had no sound path to calculate. The search ran in the learned potential PET-MAD, in a supercell of 64 atoms that repeats every 10.4 Å, with the crystal's lattice held. The vacancy and its saddles were then relaxed again in a cell of 320 atoms (15.9 Å), whose energies are given. The vacancy is lowest at Si1. It is 0.23 eV higher at Si2. Energies are counted from the vacancy's lowest form. The vacancy's lowest hops are one from Si1 to Si1, of 2.59 Å, with its saddle at 0.64 eV; one from Si1 to Si2, of 3.47 Å, at 1.07 eV; one from Si2 to Si2, of 3.41 Å along b, at 1.21 eV; one from Si1 to Si2, of 3.15 Å in the ac plane, at 1.24 eV; one from Si1 to Si1, of 3.41 Å along b, at 1.39 eV. Of 14 candidate hops, 9 were followed to a saddle. As the potential relaxes them, without DFT, the hops that it followed to a saddle cross the crystal along b at 0.64 eV, which fails a check and may be far off. That figure doesn't count as a value. Every barrier, place, length and energy here, but the perfect crystal's, comes from structures that the learned potential relaxed and DFT didn't. Within one search, any second potential only recalculates the energies, with no atom moved, and its figures aren't given here.", "The remaining notes are on the crystal's structure and ground state.", "Another structure of this formula, one from the Materials Project in space group Pmc2_1, lies 9 meV per atom below the crystal."]}, "run_times": {"this_calculation": ["The learned potential PET-MAD, relaxations and nudged elastic bands for a vacancy's hops (63 atoms, at least 9 paths, minima and saddles relaxed again with 319 atoms): 23 min on 16 vCPUs (AMD EPYC)."]}}